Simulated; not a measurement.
{"formula": "Ga2AsP", "space_group": "I-42d", "property": "effective masses", "method": {"name": "r²SCAN without spin–orbit coupling or phonons, as the bare bands' conductivity masses, averaged over each edge's carriers at 300 K", "program": "The DFT code and BoltzTraP2 26.3.1", "known_error": "In our tests against HSE06 with spin–orbit coupling, r²SCAN's mean masses were 8% off for the electrons of 12 semiconductors and 13% off for the holes of nine, which were mostly too light."}, "notes": ["A carrier's mass is the harmonic mean over directions.", "The distance to the next band is the least at one k-point, among the states within 0.1 eV of the edge.", "The remaining notes are on the crystal's structure and ground state.", "The gap in r²SCAN is typically 20 to 30% too narrow, by our tests."], "values": {"electron_mass_mₑ": 0.18, "electron_masses_by_direction_mₑ": {"in the ab plane": 0.18, "along c": 0.17}, "electron_density_of_states_mass_mₑ": 0.41, "effective_density_of_conduction_states_at_300_K_per_cm3": 6.6e+18, "conduction_bottom_at": "Γ", "distance_to_the_next_conduction_band_eV": 0.0, "hole_mass_mₑ": 0.4, "hole_masses_by_direction_mₑ": {"in the ab plane": 0.39, "along c": 0.4}, "hole_density_of_states_mass_mₑ": 1.0, "effective_density_of_valence_states_at_300_K_per_cm3": 2.6e+19, "valence_top_at": "Γ", "distance_to_the_next_valence_band_eV": 0.0}, "structure": {"cell": {"a": 5.558, "c": 11.105}, "sites": [["Ga", "8d", 0.2621, 0.25, 0.125], ["As", "4a", 0, 0, 0], ["P", "4b", 0, 0, 0.5]], "relaxed_in": "r²SCAN", "starting_structure": "a calculated one from the Alexandria database"}, "ground_state": {"method": "r²SCAN", "program": "dft", "energy_above_hull_meV_per_atom": 3, "magnetic_order": "none"}, "notes_on_the_results": {"notes": ["The remaining notes are on the crystal's structure and ground state.", "An estimate puts this formula's other structure higher. It rests on a stored DFT result in the DFT code's r²SCAN+rVV10, shifted by a fit to the scale of the DFT code's r²SCAN. Only the shift depends on a structure that a learned potential relaxed."]}, "run_times": {"this_property": ["r²SCAN single point with band energies (8 atoms, 75 k-points, bands at 38 k-points): 11 s on 4 vCPUs (AMD EPYC).", "r²SCAN single point with band energies, 5 runs (8 atoms, 75 k-points): from 11 s (bands at 190 k-points) to 20 s (bands at 320 k-points) on 16 vCPUs (AMD EPYC), summing to 78 s.", "BoltzTraP2, band interpolation and Boltzmann transport (8 atoms, 7 bands, 692 irreducible k-points): 20 s on 4 vCPUs (Intel Xeon).", "Together these used 23 vCPU-minutes."]}}